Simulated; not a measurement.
{"formula": "K2UGeO6", "space_group": "P4_2/m", "property": "electric field gradients and quadrupole couplings", "method": {"name": "r²SCAN", "program": "dft", "known_error": "In our tests on 74 crystals, 83 quadrupole couplings of various elements lay typically 10% from the measured ones, and within 25% four times in five, though small ones can be far off."}, "notes": ["The gradients are for atoms at rest. Vzz is the tensor's principal value of largest size. A coupling is the size of eQVzz/h, for the isotope's tabulated quadrupole moment Q (Stone, IAEA, INDC(NDS)-0833, 2021). A site's number counts its element's sites in the structure's order. The gradients are calculated with harder PAW data than usual, which can change the gradients at elements other than U by about a tenth.", "Spin–orbit coupling is left out, which can move the gradients at and beside U. In our tests it moved some heavy elements' by next to nothing, and Bi's in Bi₂Se₃ by over half.", "The remaining notes are on the crystal's structure and ground state.", "Where empty 5f levels set the gap, that in r²SCAN can be far narrower than a hybrid functional's, and we haven't tested it against measurement.", "With spin–orbit coupling a gap in r²SCAN is usually too narrow, so it needn't be nearer the real one than the gap without."], "caution": "Some of these results are doubtful; see the notes after them.", "values": {"sites": {"K1": {"Vzz_1e21_V_per_m2": -4.04, "asymmetry": 0.8, "isotope": "39K", "quadrupole_coupling_size_MHz": 5.89, "highest_NQR_line_MHz": 3.24}, "K2": {"Vzz_1e21_V_per_m2": -1.17, "asymmetry": 0.0, "isotope": "39K", "quadrupole_coupling_size_MHz": 1.7, "highest_NQR_line_MHz": 0.85}, "U": {"Vzz_1e21_V_per_m2": 83.1, "asymmetry": 0.56, "Vzz_axis": "at right angles to c (towards a neighbouring O)"}, "Ge": {"Vzz_1e21_V_per_m2": 3.25, "asymmetry": 0.0, "isotope": "73Ge", "quadrupole_coupling_size_MHz": 15.4, "highest_NQR_line_MHz": 2.57}, "O1": {"Vzz_1e21_V_per_m2": 1.14, "asymmetry": 0.96, "isotope": "17O", "quadrupole_coupling_size_MHz": 0.706, "highest_NQR_line_MHz": 0.188}, "O2": {"Vzz_1e21_V_per_m2": 8.49, "asymmetry": 0.12, "isotope": "17O", "quadrupole_coupling_size_MHz": 5.26, "highest_NQR_line_MHz": 1.57}}}, "structure": {"cell": {"a": 5.772, "c": 9.747}, "sites": [["K", "2c", 0, 0.5, 0], ["K", "2e", 0, 0, 0.25], ["U", "2d", 0, 0.5, 0.5], ["Ge", "2f", 0.5, 0.5, 0.25], ["O", "4j", 0.2056, 0.1197, 0], ["O", "8k", 0.2657, 0.3852, 0.3447]], "relaxed_in": "r²SCAN", "starting_structure": "a calculated one from the Open Quantum Materials Database"}, "ground_state": {"method": "r²SCAN", "program": "dft", "energy_above_hull_meV_per_atom": 0, "magnetic_order": "none"}, "notes_on_the_results": {"notes": ["Where the asymmetry is near 1, Vzz's sign and axis say little."]}, "run_times": {"this_property": ["r²SCAN single point with electric field gradients (20 atoms, 128 k-points, 800 eV cutoff): 45 s on 4 vCPUs (AMD EPYC)."]}}